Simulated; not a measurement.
{"formula": "NbPtTe5", "space_group": "Cmcm", "property": "orbital make-up of the electronic states", "method": {"name": "r²SCAN+rVV10, with Löwdin's projections of the states", "program": "our DFT code", "known_error": "In our tests on 61 crystals, our DFT code and VASP agreed within 0.05 eV on a centre and 1 point on a share nine times in ten, but another choice of orbitals often changes a share by 10 to 60% of itself, and typically moves a centre by 0.1 eV, or by 0.3 for an early metal's d and 0.7 for a metal's p."}, "notes": ["Our DFT code projects the states on free atoms' orbitals, made orthogonal by Löwdin's method, and our own script averages over energy, so counts and shares are approximate.", "A shell's centre is the mean energy of the middle 80% of its filled states, over all its element's atoms, and its marks are the means around their 10% and 90% points. Its count includes its share of the bonds, so a formally empty shell has one too.", "Energies are from the Fermi level, and states are counted down to −12 eV, or −17 for Nb 4d, Te 5s and Te 5p. A shell may have gaps between its marks, so its centre is a mean and needn't be a level. Weight in a distant band can pull a mark far out, and the centre too.", "Densities of states are of both spins, and are converged to about 5%, except beside narrow peaks and in dips. Those at the Fermi level are averaged over about 0.1 eV, so beside a steep edge they take in its tail.", "The rest of the states lies in shells that aren't named, such as most elements' outer s, or in no orbital, as between the atoms. Most metals' empty p shells aren't projected on, so their neighbours' counts and shares take in part of that weight.", "These states are calculated without spin–orbit coupling, which would split Pt 5d and Te 5p."], "structure": {"cell": {"a": 3.748, "b": 13.556, "c": 15.494}, "sites": [["Pt", "4a", 0, 0, 0], ["Nb", "4c", 0, 0.4907, 0.25], ["Te", "4c", 0, 0.8332, 0.25], ["Te", "8f", 0, 0.1015, 0.1478], ["Te", "8f", 0, 0.3915, 0.0807]], "relaxed_in": "r²SCAN+rVV10", "starting_structure": "a calculated one, made by putting other elements into a structure from the Materials Project or the Crystallography Open Database and relaxing it with the learned potential PET-OMat"}, "values": {"filled_shells": {"Pt 5d": {"electrons_per_atom": 8.9, "centre_eV": -3.94, "lower_mark_eV": -5.6, "upper_mark_eV": -1.9}, "Nb 4d": {"electrons_per_atom": 4.3, "centre_eV": -2.69, "lower_mark_eV": null, "upper_mark_eV": -0.9}, "Te 5s": {"electrons_per_atom": 1.8, "centre_eV": -11.45, "lower_mark_eV": -12.8, "upper_mark_eV": -6.8}, "Te 5p": {"electrons_per_atom": 4.1, "centre_eV": -3.14, "lower_mark_eV": -5.7, "upper_mark_eV": -0.9}}, "states_at_the_fermi_level_per_eV_per_atom": 0.21, "mean_states_per_eV_per_atom_in_ranges_from_the_fermi_level": {"−1.5 to 0 eV": 0.57, "−0.3 to 0 eV": 0.24, "0 to 0.3 eV": 0.23, "0 to 1.5 eV": 0.37}, "shares_at_the_fermi_level_percent": {"Te 5p": 73, "Nb 4d": 13, "Pt 5d": 7, "Te 5s": 3, "the rest": 5}, "states_at_the_fermi_level_per_eV_per_atom_of_its_element": {"Pt 5d": 0.1, "Nb 4d": 0.19, "Te 5s": 0.008, "Te 5p": 0.22}}, "ground_state": {"method": "r²SCAN+rVV10", "program": "our DFT code", "energy_above_hull_meV_per_atom": 0, "magnetic_order": "none"}, "notes_on_the_results": {"notes": ["Part of Nb 4d lies far down, among the s bands, which pull its lower mark down to −7.7 eV, so that isn't given as a value.", "Within 1.5 eV of the Fermi level the density of states, per eV and atom and averaged over about 0.1 eV, is highest (0.97) at the lower end of that range. Within 1.5 eV of the Fermi level it is lowest (0.21) at the Fermi level."]}, "run_times": {"this_property": ["Our DFT code, r²SCAN+rVV10 single point with density of states (14 atoms, 300 k-points, 1,620-point k-mesh for the density of states): 89 s on 16 vCPUs (AMD EPYC)."]}}